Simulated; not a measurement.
{"formula": "PrPd2Si2", "space_group": "I4/mmm", "property": "surface energy and work function", "of": {"face": "(0 0 1)", "terminations": ["Pr, with Si at 1.20 Å beneath it as cut", "Si, with 2 Pd at 1.28 Å beneath it as cut"]}, "method": {"name": "r²SCAN on a slab", "program": "our DFT code", "known_error": "In our r²SCAN tests, work functions were 0.2 eV too low on average and up to 0.7 (37 faces of 16 crystals), and five elements' mean surface energies within 21% of measurement; compounds' are untested."}, "notes": ["The surface stress is rough: in our test on one face of a metal, it went from 0.8 to 1.9 N/m with the mesh and the thickness.", "The cut breaks 22.2 Pr–Pd (3.27 Å), 22.2 Pr–Si (3.23 Å) and 5.5 Si–Si (2.40 Å) bonds per nm², for the two new faces together.", "The slab's two sides differ, so its energy and stress are their means, and any pair of numbers is in the order of the terminations.", "The slab is bare and stoichiometric. A learned potential (PET-OMat) chose its cut and starting positions, from which r²SCAN relaxed it, with its middle held. A reconstruction may have been missed, and no other thickness was tried.", "The remaining notes are on the crystal's structure and ground state.", "Pr is calculated as trivalent, with its 4f electrons held in the core, so their moment and levels are left out. Its PAW file is pslibrary's, regenerated with an added f projector that was set by agreement with VASP."], "structure": {"cell": {"a": 4.245, "c": 9.927}, "sites": [["Pr", "2a", 0, 0, 0], ["Pd", "4d", 0, 0.5, 0.25], ["Si", "4e", 0, 0, 0.3793]], "relaxed_in": "r²SCAN", "starting_structure": "a calculated one from the Materials Project", "slab": {"atoms": 15, "thickness_A": 14.9, "surface_cell": {"a": 4.25, "b": 4.25, "gamma": 90.0}}}, "values": {"mean_surface_energy_J_per_m2": 1.62, "work_function_eV": [2.58, 4.7], "mean_tensile_surface_stress_averaged_over_directions_N_per_m": 0.5, "outer_atoms_move_out_from_slab_middle_A": [{"Pr": -0.2}, {"Si": -0.22}]}, "ground_state": {"method": "r²SCAN", "program": "our DFT code", "energy_above_hull_meV_per_atom": 0, "magnetic_order_without_4f_moments": "none"}, "notes_on_the_results": {"notes": ["Another cut of this face gives 1.64 J/m²."]}, "run_times": {"this_property": ["The learned potential PET-OMat, first guess at the structure, which DFT may not use (5 atoms): 8 s on 4 vCPUs (Intel Xeon).", "The learned potential PET-OMat, screening and relaxations of candidate slabs, 3 runs (at most 112 atoms): from 35 s (1 face) to 3.4 min (13 faces) on 16 vCPUs (AMD EPYC), summing to 4.6 min.", "Our DFT code, r²SCAN relaxation in a fixed cell (30 atoms, 45 k-points, cell with vacuum, 5 steps): 5 s on one H100 GPU.", "Our DFT code, r²SCAN relaxation in a fixed cell, 4 runs (cell with vacuum): from 13 s (15 atoms, 81 k-points, 4 steps) to 57 s (30 atoms, 45 k-points, 4 steps) on 16 vCPUs (AMD EPYC), summing to 2.7 min.", "Our DFT code, r²SCAN single point, 6 runs: from 34 s (10 atoms, 1,190 k-points) to 74 s (40 atoms, 70 k-points, cell with vacuum) on 16 vCPUs (AMD EPYC), summing to 4.8 min.", "Our DFT code, r²SCAN single point, 4 runs: from 36 s (5 atoms, 2,873 k-points) to 54 s (5 atoms, 2,275 k-points) on 4 vCPUs, summing to 2.9 min.", "Together these used 3.4 vCPU-hours and 5 s of an H100.", "These runs were for 5 cuts of its faces together."]}}